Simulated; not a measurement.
{"formula": "K3TbCl6", "space_group": "P2_1/c", "property": "refractive index and optical absorption", "method": {"name": "r²SCAN+rVV10 by independent particles, moved to HSE06's gap, without excitons, local fields, phonons or spin–orbit coupling", "program": "our DFT code", "known_error": "We have no test with 4f electrons held in the core, and in our tests on 54 other crystals with direct gaps over 1.2 eV, it missed the refractive index measured below the gap by 3% on average."}, "notes": ["The 4f electrons of Tb are held in the core, so every transition from or to them is missing, and the real crystal can absorb light below these onsets.", "The onsets rest on HSE06's gap, which is too narrow in such halides, and leave out excitons, which lower a real edge and so take back part of that error. In our tests on five, that gap lay from 1.5 eV under the measured edge of absorption to 0.3 above it.", "The remaining notes are on the crystal's structure and ground state.", "Tb is calculated as trivalent, with its 4f electrons held in the core, so their moment and levels are left out. Its PAW file is pslibrary's, regenerated with an added f projector that was set by agreement with VASP.", "The gap in r²SCAN+rVV10 is usually too narrow, but the 4f levels that are left out, above all Pr's and Tb's, can really lie inside a wide gap, and make the real one narrower still."], "structure": {"cell": {"a": 7.248, "b": 7.907, "c": 12.523, "beta": 123.11}, "sites": [["K", "2a", 0, 0, 0], ["K", "4e", 0.2105, 0.0839, 0.7441], ["Tb", "2d", 0.5, 0, 0.5], ["Cl", "4e", 0.1458, 0.173, 0.4439], ["Cl", "4e", 0.2633, 0.717, 0.4244], ["Cl", "4e", 0.4025, 0.057, 0.2666]], "relaxed_in": "r²SCAN+rVV10", "starting_structure": "a calculated one from the Open Quantum Materials Database"}, "values": {"refractive_index_at_long_wavelengths": 1.62, "electronic_permittivity": 2.62, "refractive_index_at_589_nm": 1.64, "birefringence_at_long_wavelengths": 0.006, "birefringence_at_589_nm": 0.006, "abbe_number": 45, "onset_of_direct_absorption_at_1_per_μm_eV": 6.96, "onset_above_band_gap_eV": 0.02, "onset_of_direct_absorption_at_10_per_μm_eV": 7.07, "direct_absorption_at_589_nm_per_μm": 0, "efficiency_of_an_ideal_solar_cell_0.5_μm_thick_by_direct_absorption_percent": 0.0}, "ground_state": {"method": "r²SCAN+rVV10", "program": "our DFT code", "energy_above_hull_meV_per_atom": 24, "magnetic_order_without_4f_moments": "none"}, "notes_on_the_results": {"notes": ["Every transition is moved up by 0.92 eV, which makes the least direct gap 6.95 eV, as in HSE06. That is also its band gap, to within 0.02 eV.", "The transition across r²SCAN+rVV10's least direct gap, at Γ, is weak: its Kane energy 2|p|²/m is 0.21 eV, as a mean over polarisations. The first transition at that point whose mean Kane energy is 1 eV or more lies 0.21 eV higher.", "The polarisations' onsets lie close together: their spread, from where one reaches 1 per μm to where all do, is 0.03 eV.", "Up to 14 eV, the mean ε₂, smoothed by 0.1 eV, has peaks of 4.7 at 7.5 eV and 4.5 at 10.0 eV.", "The remaining notes are on the crystal's structure and ground state.", "Another structure of this formula, one built by analogy with a form of K₃YCl₆, in space group P2_1/c too but with its atoms arranged differently, lies 6 meV per atom below the crystal."]}, "run_times": {"this_property": ["Our DFT code, HSE06 single point with band energies (20 atoms, 12 k-points, bands at 8 k-points): 5.4 min on 16 vCPUs (Intel Xeon).", "Our DFT code, r²SCAN+rVV10 single point with independent-particle optics (20 atoms, 36 k-points, 204 bands, k·p interpolation between the k-points): 2.2 min on 16 vCPUs (Intel Xeon).", "Our DFT code, r²SCAN+rVV10 single point with independent-particle optics (20 atoms, 36 k-points, 1 k-point for the optics, 75 empty bands): 31 s on 16 vCPUs (Intel Xeon).", "Together these used 2.2 vCPU-hours."]}}